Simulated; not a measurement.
{"formula": "NiRhIr", "space_group": "I4mm", "property": "Mössbauer parameters", "of": {"nucleus": "193Ir"}, "method": {"name": "r²SCAN", "program": "dft", "known_error": "These runs use's own PAW data, which differ from the ground state's."}, "notes": ["Spin–orbit coupling is left out, which can move the gradients at and beside Ir. In our tests it moved some heavy elements' by next to nothing, and Bi's in Bi₂Se₃ by over half."], "values": {"sites": {"Ir": {"isomer_shift_mm_per_s": 0.64, "quadrupole_splitting_mm_per_s": 0.57, "Vzz_1e21_V_per_m2": 3.72, "asymmetry": 0, "Vzz_axis": "along c"}}}, "structure": {"cell": {"a": 2.68, "c": 10.753}, "sites": [["Ni", "2a", 0, 0, 0], ["Rh", "2a", 0, 0, 0.3351], ["Ir", "2a", 0, 0, 0.6598]], "relaxed_in": "r²SCAN", "starting_structure": "a calculated one from the Alexandria database"}, "ground_state": {"method": "r²SCAN", "program": "dft", "energy_above_hull_meV_per_atom": 62, "magnetic_order": "none"}, "notes_on_the_results": {"notes": ["The parameters are for atoms at rest. Velocities are for the γ ray of 73 keV. The splitting has the sign of eQVzz, for the ground level's tabulated quadrupole moment Q of +751 mb (Stone, IAEA, INDC(NDS)-0833, 2021).", "By Löwdin's projections in the DFT code, Ir's d orbitals hold 7.89 electrons, and dxy + dx²−y² − (dxz + dyz)/2 − dz² is −0.06, with z along the axis of Vzz. These counts move charge from anions to cations, so they compare only between sites with like neighbours, and to about 0.03 electron. A positive imbalance makes Vzz more positive, but uneven p orbitals, which aren't counted, often outweigh it.", "The isomer shift is against Ir metal, from the density at the nucleus by a straight line that is fitted to the measured shifts of 7 sites. So few sites make the known error itself unsure, and five of them are complex ions, which we calculated in salts of our own choice."]}, "run_times": {"this_property": ["r²SCAN single point with electric field gradients (3 atoms, 30,375 k-points): 73 s on 4 vCPUs (Intel Xeon).", "r²SCAN single point with electric field gradients on a coarser k-mesh as a check (3 atoms, 10,800 k-points): 45 s on 4 vCPUs (Intel Xeon).", "r²SCAN single point (3 atoms, 6,400 k-points): 51 s on 4 vCPUs (Intel Xeon).", "Together these used 11 vCPU-minutes."]}}